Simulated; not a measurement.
{"formula": "As4Se2S3", "space_group": "C2/c", "property": "spin–orbit splittings at the band edges", "method": {"name": "r²SCAN with spin–orbit coupling", "program": "dft", "known_error": "In our tests on 11 semiconductors with no atom heavier than tellurium, r²SCAN's split-off energies were typically 5% under the measured ones (in Carrier and Wei, arXiv:cond-mat/0403409), while its gaps are usually too narrow, and its spin splittings have had only one test against measurement (Sakano et al., arXiv:1205.3005)."}, "notes": ["The bands, and so the gap, were made self-consistent with spin–orbit coupling, with no atom moved.", "The crystal has an inversion, which with time reversal keeps every level twofold, so no band's spins are split.", "Coordinates of k are in the reciprocal axes of the conventional cell."], "caution": "The crystal's structure or ground state is in some doubt; see the notes after the results.", "structure": {"cell": {"a": 9.996, "b": 11.161, "c": 8.758, "beta": 109.2}, "sites": [["As", "8f", 0.1029, 0.0693, 0.1504], ["As", "8f", 0.1064, 0.4435, 0.4834], ["Se", "8f", 0.1782, 0.3725, 0.9019], ["S", "4e", 0, 0.3389, 0.25], ["S", "8f", 0.0788, 0.1266, 0.5742]], "relaxed_in": "r²SCAN+rVV10", "starting_structure": "a calculated one from the Alexandria database"}, "values": {"r²SCAN_gap_without_the_coupling_eV": 0.9, "r²SCAN_gap_with_the_coupling_eV": 0.9, "valence_top_at": "zone-boundary point k = (0, 1, 0)", "conduction_bottom_at": "near k = (0.14, 0.56, −0.33)", "valence_spin_splitting_meV": 0, "valence_spin_splitting_coefficient_α_eV_Å": 0, "conduction_spin_splitting_meV": 0, "conduction_spin_splitting_coefficient_α_eV_Å": 0}, "ground_state": {"method": "r²SCAN+rVV10", "program": "dft", "energy_above_hull_meV_per_atom": 93, "magnetic_order": "none"}, "notes_on_the_results": {"notes": ["Without the coupling, neither edge is a threefold level that lies clear of the other bands, so no split-off energy is given.", "The remaining notes are on the crystal's structure and ground state.", "At its size, the gap in r²SCAN+rVV10 is typically 20 to 40% too narrow, by our tests, and can be under half the real one."]}, "run_times": {"this_property": ["r²SCAN single point, 2 runs (18 atoms): 17 s (3×3×3 k-mesh) and 18 s (100 k-points) on 4 vCPUs.", "r²SCAN single point with band energies, 3 runs (18 atoms, 45 k-points): from 48 s (bands at 59 k-points) to 86 s (bands at 107 k-points) on 4 vCPUs, summing to 3.1 min.", "r²SCAN+SOC single point with band energies (18 atoms, 45 k-points, with a search for the band edges over many further k-points): 65 s on 16 vCPUs (AMD EPYC).", "Together these used 32 vCPU-minutes."]}}